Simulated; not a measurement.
{"formula": "BaSO4", "space_group": "Pnma", "property": "Seebeck coefficient against doping and temperature", "of": {"carriers": "electrons"}, "method": {"name": "Boltzmann equation at a constant relaxation time, on r²SCAN's bands with spin–orbit coupling", "program": "The DFT code and BoltzTraP2 26.3.1", "known_error": "In our only tests with gaps over 1 eV in r²SCAN, on three oxides and TiCoSb, whose gaps reach 2.2 eV, it fell short of all 14 measured coefficients, typically by a third. Our checks add no k-points between the lines that a note describes, so a value can occasionally be off by several times what they show, above all where many bands cross near an edge, as in a supercell."}, "notes": ["Each mass is that of one parabolic band with as many electrons and the same conductivity or Seebeck coefficient.", "The values without an axis are for grains of all orientations side by side.", "While one sign of carrier conducts, the coefficient depends on how the relaxation time changes with energy, and not on its length. The second set of values has scattering in proportion to the density of states, which in doped crystals missed measurements by more, nearly always falling short, and sometimes had the wrong sign.", "Doping only moves the Fermi level in the static crystal's bands, which is crude at 10²¹ per cm³. Phonon drag and polarons are left out, and whether the crystal can be so doped or so heated isn't calculated.", "The remaining notes are on the crystal's structure and ground state.", "The gap in r²SCAN is typically 20 to 30% too narrow, by our tests."], "caution": "The crystal's structure or ground state is in some doubt; see the notes after the results.", "structure": {"cell": {"a": 8.905, "b": 5.454, "c": 7.177}, "sites": [["Ba", "4c", 0.1845, 0.25, 0.1577], ["S", "4c", 0.0635, 0.25, 0.6906], ["O", "4c", 0.1851, 0.25, 0.5502], ["O", "4c", 0.4135, 0.25, 0.8942], ["O", "8d", 0.0807, 0.0291, 0.8115]], "relaxed_in": "r²SCAN", "starting_structure": "a calculated one from the Materials Project"}, "values": {"net_doping_per_cm3": [1e+18, 1e+19, 1e+20, 1e+21], "seebeck_coefficient_microvolt_per_K": {"300 K": [-403, -212, -68, -48], "600 K": [-497, -302, -133, -77], "900 K": [-576, -380, -203, -106]}, "seebeck_coefficient_with_scattering_by_density_of_states_microvolt_per_K": {"300 K": [-357, -170, -38, 77], "600 K": [-441, -246, -72, 72], "900 K": [-500, -303, -116, 39]}, "seebeck_coefficient_by_axis_microvolt_per_K": {"a": {"300 K": [-402, -211, -64, -33], "600 K": [-491, -295, -121, -49], "900 K": [-559, -362, -182, -74]}, "b": {"300 K": [-405, -214, -75, -66], "600 K": [-512, -318, -158, -104], "900 K": [-608, -413, -240, -132]}, "c": {"300 K": [-402, -211, -65, 9], "600 K": [-487, -290, -111, -6], "900 K": [-546, -349, -163, -51]}}, "conductivity_over_relaxation_time_1e18_per_ohm_m_s": {"300 K": [0.055, 0.55, 5.0, 19], "600 K": [0.05, 0.49, 4.3, 18], "900 K": [0.038, 0.37, 3.2, 16]}, "conductivity_over_relaxation_time_by_axis_1e18_per_ohm_m_s": {"a": {"300 K": [0.053, 0.52, 4.7, 14], "600 K": [0.046, 0.46, 3.9, 13], "900 K": [0.033, 0.33, 2.8, 11]}, "b": {"300 K": [0.059, 0.59, 5.7, 37], "600 K": [0.056, 0.56, 5.3, 34], "900 K": [0.048, 0.47, 4.4, 30]}, "c": {"300 K": [0.054, 0.53, 4.8, 7.4], "600 K": [0.047, 0.46, 3.8, 7.9], "900 K": [0.032, 0.32, 2.6, 7.8]}}, "fermi_level_above_the_conduction_band_bottom_eV": {"300 K": [-0.06, 0.01, 0.15, 0.37], "600 K": [-0.17, -0.05, 0.12, 0.34], "900 K": [-0.33, -0.14, 0.06, 0.31]}, "conductivity_mass_in_electron_masses": {"300 K": [0.51, 0.51, 0.56, 1.5], "600 K": [0.57, 0.57, 0.65, 1.6], "900 K": [0.75, 0.76, 0.87, 1.7]}, "seebeck_mass_in_electron_masses": {"300 K": [0.49, 0.49, 0.5, 1.6], "600 K": [0.52, 0.52, 0.56, 1.3], "900 K": [0.63, 0.64, 0.71, 1.3]}, "highest_power_factor_over_relaxation_time_1e10_W_per_m_K2_s": {"300 K": 4.5, "600 K": 11, "900 K": 19}, "doping_at_that_power_factor_per_cm3": {"300 K": 1e+21, "600 K": 1e+21, "900 K": 1e+21}, "seebeck_coefficient_at_that_power_factor_microvolt_per_K": {"300 K": -48, "600 K": -77, "900 K": -106}, "with_a_coefficient_of_at_least_100_microvolt_per_K": {"highest_power_factor_over_relaxation_time_1e10_W_per_m_K2_s": {"300 K": 2.8, "600 K": 7.7}, "doping_at_that_power_factor_per_cm3": {"300 K": 3e+19, "600 K": 1e+20}, "seebeck_coefficient_at_that_power_factor_microvolt_per_K": {"300 K": -134, "600 K": -135}}, "gap_of_these_bands_eV": 7.02}, "ground_state": {"method": "r²SCAN", "program": "dft", "energy_above_hull_meV_per_atom": 0, "magnetic_order": "none"}, "notes_on_the_results": {"notes": ["The bands have a gap of 7.02 eV, against a gap of 7.01 eV without spin–orbit coupling.", "Within 0.3 eV of their bottom, the conduction bands have minima at Γ (one valley).", "The sums count the calculated bands' states within 1.2 eV of the band edges, with BoltzTraP2's limit on the Fermi function's argument (fd._FD_XMAX) set to 60. For the second set, our script finds the mean squared velocity at each energy in bins of 0.005 meV, on up to eight randomly shifted k-meshes.", "BoltzTraP2 interpolated the bands from 254 k-points that symmetry leaves distinct, and misses further points near the edges by about 2 meV. The crystal's lattice planes lie up to 8.9 Å apart, so each k-point near a band edge was put on a line of 12 across the zone, at right angles to those planes. As a check, the sums were repeated with lines of half as many, and with a Fourier series that is smoother from one line to the next, each time with other random shifts. That changes the given tables of Seebeck coefficients and conductivities by 2% or less, with a coefficient's size taken as at least 86 μV/K and at most 500.", "The highest power factor is sought among the dopings of 10¹⁷ to 10²¹ per cm³ that give the coefficient the carriers' own sign, and leave the Fermi level within 0.5 eV of the gap. At 300, 600 and 900 K it is still rising at one of those limits. At 300 and 600 K its coefficient is under 100 μV/K in size, so the carriers' own conduction of heat would leave a poor thermoelectric.", "The remaining notes are on the crystal's structure and ground state.", "The crystal's relaxation began in space group P2_12_12_1 with 24 atoms in the primitive cell, and ended within 0.03 Å of the higher symmetry of space group Pnma.", "Learned potentials relaxed some other structures of this formula and put them higher, and DFT didn't calculate them, so one may still be lower."]}, "run_times": {"this_property": ["r²SCAN+SOC single point with band energies, 3 runs (24 atoms, 36 k-points): from 36 s (bands at 25 k-points) to 90 s (bands at 60 k-points) on 16 vCPUs (AMD EPYC), summing to 2.9 min.", "r²SCAN+SOC single point with band energies (24 atoms, 36 k-points, bands at 177 k-points): 10 min on 16 vCPUs (Intel Xeon).", "BoltzTraP2, band interpolation and Boltzmann transport, 3 runs (24 atoms, 21 bands): from 19 s (170 irreducible k-points) to 26 s (254 irreducible k-points) on 4 vCPUs (AMD EPYC), summing to 70 s.", "BoltzTraP2, band interpolation and search for valleys (24 atoms, 21 bands, 83 irreducible k-points): 4 s on 4 vCPUs (Intel Xeon).", "Together these used 3.6 vCPU-hours."]}}